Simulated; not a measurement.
{"layers_of": "Cp", "formula": "C5H5", "series": "Only the coverage changes.", "abbreviations": {"Cp": "cyclopentadienyl, C5H5"}, "face": "θ-CuAl₂(101)", "about": "Part of a network of reactions for the thermal atomic layer deposition of CuAl2 on itself. The slab was cut from the crystal at rev-vdW-DF2's lattice (a = 6.044, c = 4.870 Å), and is 6.3 Å thick, with its lowest 42% of atoms held and Al and Cu outermost. In rev-vdW-DF2 its surface energy is 20% above that of the lowest face that was tried, (001), at chemical potentials midway between those of the film's equilibria with its two neighbouring solids. In rev-vdW-DF2's tests of this slab with Cl, CO and an adatom, a finer k-mesh than the energies' moved an energy of adsorption by up to 0.03 eV (2.5%), a wider cell (where the site was the same) by 0.01 eV (1.1%), and more held layers by 0.11 eV (10.4%), where the percentages are of those energies' mean size. By rev-vdW-DF2's static energies this ending would take up more Al even at the film's Al-poor limit, so a lone fragment here binds to a face that would probably be partly covered. The film is taken to be this form of the crystal, though it may grow in another, or be amorphous.", "method": "Plane-wave PAW DFT in our DFT code. rev-vdW-DF2 made the structures and vibrations, from starts that learned potentials proposed, and r²SCAN+rVV10, optB88-vdW and RPBE are single points on those structures. optB88-vdW is close kin to rev-vdW-DF2, so their agreement shows little. RPBE has no dispersion, so it binds large fragments too weakly, to the slab and to each other. A star marks what is adsorbed. Energies are electronic, with no zero-point energy unless they say so. PET-MAD ran with D3 dispersion. The slab is Al64Cu32, with its lowest 40 atoms held, in a cell of 1.88 nm² by 25 Å, with a dipole correction. Its k-mesh is 2×2 shifted for structures and 2×2 shifted for energies, which are extrapolated from a Gaussian smearing of 0.2 eV. Each energy had a search for lower electronic states. rev-vdW-DF2's also tested for a magnet, and the other methods have spin only where it found one. Each layer is the lowest that was found with every copy whole and touching the slab, and with no atom of the slab over about 1.8 Å from its site. It has to repeat with the cell, so an order that doesn't fit is missed. Copies may not come within bonding distance, of about 1.25 single bonds, except by metal, Si or B atoms, or as bare P. Nothing here tests a layer against breaking up, or against a compound of the film. The cell holds only a few copies, and some counts can't pack evenly in it. So where the binding jumps, and by how much, depends on the cell as well as on the ligand. ", "known_errors": ["Against 9 binding energies of H, O and small molecules on Ru, Rh and Ir, derived from measurements, the mean absolute error was 0.33 eV (29% of the mean size) in rev-vdW-DF2, 0.49 (43%) in r²SCAN+rVV10, 0.33 (29%) in optB88-vdW and 0.29 (25%) in RPBE. In rev-vdW-DF2, all of them were too strong. RPBE's error is mostly that of NH₃ and two alkanes, which it binds too weakly or not at all. In rev-vdW-DF2, 7 differences between them of over 0.2 eV (0.61 on average) were 25% off, and 100% had the right sign. So rev-vdW-DF2 missed our pass mark (0.2 eV and 25%, with differences under 50% off and 85% right in sign). Trends between faces are barely tested. No measured case had a halogen, a precursor or a large ligand, or was on Mo or a compound.", "Against the 7 densest layers seen in vacuum on Ru and Rh, the mean absolute error was 0.10 of a layer (17% of the mean size) in rev-vdW-DF2, 0.14 (23%) in r²SCAN+rVV10, 0.10 (17%) in optB88-vdW and 0.08 (14%) in RPBE. Ours end where one more molecule binds by under 30 kT, partly at assumed temperatures, and Cl's and Br's were 56% and 31% too dense in rev-vdW-DF2, though slow sticking may limit the measured ones. Against 2 measured falls of binding with coverage on Ru, the mean absolute error was 0.18 eV (41% of the mean size) in rev-vdW-DF2, 0.15 (34%) in r²SCAN+rVV10, 0.18 (40%) in optB88-vdW and 0.07 (16%) in RPBE. So rev-vdW-DF2 met our pass mark (20% in the layers, and 0.2 eV and 50% in the falls). No measured case was of a large ligand, or on Mo or a compound.", "For 42 random fragments and faces, a search twice as long from another seed differed by 0.010 eV a copy on average over 216 counts (4% of their mean change with coverage), and 0.24 at worst, where no atom of the slab had moved by over 0.8 Å. Where one had, it was 0.037 eV a copy on average over 69 counts (11% of their mean change with coverage), and 0.23 at worst.", "In 54 random cases with no spin in the narrower cells, VASP's r²SCAN+rVV10 gave the changes in a copy's mean energy with coverage within 0.011 eV of this program's on average (2.4% of their mean size), and 0.05 eV at worst."], "search": "At each count the learned potential PET-MAD began 80 to 128 relaxations, of ordered and random arrangements and of changes to the lowest. Another learned potential also ranked the lowest, with short anneals. DFT relaxed up to 5 of each count, and a lower one may exist.", "reaction": "5 CH4(g) → (Cp)* + 7.5 H2(g)", "how_to_read": "A further copy's energy is the mean for those added since the row before. Structures have z from the clean slab's highest atom, and leave out H. Distances between copies leave out H.", "clean_face_in_rev-vdW-DF2": {"sides_Å": [[14.37, 0.0], [-5.98, 13.06]], "repeats_of_its_smallest_cell": 8, "work_function_eV": 4.58, "highest_atoms_Å": "Cu 2.75 9.89 -2.20; Cu 7.83 6.63 -2.20; Cu -1.90 8.26 -2.20; Cu 3.19 4.99 -2.20; Cu 8.27 1.73 -2.20; Cu -1.45 3.36 -2.20; Cu 3.63 0.10 -2.20; Cu 7.39 11.52 -2.20; Al 0.19 9.69 -1.84; Al 5.28 6.42 -1.84; Al 9.92 8.06 -1.84; Al 0.64 4.79 -1.84; Al 5.72 1.52 -1.84; Al 10.36 3.16 -1.84; Al -4.89 12.96 -1.84; Al 4.83 11.32 -1.84; Al 4.44 8.74 -0.70; Al 9.52 5.48 -0.70; Al -0.21 7.11 -0.70; Al 4.88 3.85 -0.70; Al 9.97 0.58 -0.70; Al 0.24 2.21 -0.70; Al -0.65 12.01 -0.70; Al 9.07 10.38 -0.70; Cu 1.90 8.51 -0.32; Cu 6.99 5.24 -0.32; Cu -2.74 6.88 -0.32; Cu 2.35 3.61 -0.32; Cu 7.43 0.34 -0.32; Cu 12.07 1.98 -0.32; Cu -3.19 11.78 -0.32; Cu 6.54 10.14 -0.32; Al 6.97 7.75 0.00; Al 12.05 4.49 0.00; Al 2.32 6.12 0.00; Al 7.41 2.85 0.00; Al 6.52 12.65 0.00; Al 2.78 1.22 0.00; Al 1.88 11.02 0.00; Al -2.76 9.39 0.00"}, "layers": [{"copies": 1, "per_nm²": 0.5, "each_further_copy_eV": {"rev-vdW-DF2": 5.18, "r²SCAN+rVV10": 5.79, "optB88-vdW": 5.14, "RPBE": 6.55, "range": "1.41 eV, 25% of their mean size (0.65 eV without RPBE)", "signs": "agree"}, "in_rev-vdW-DF2": {"copies_by_their_bonds": {"C to 1 Al (×2); C to 1 Cu": 1}, "bonds_to_the_slab_Å": {"C–Al": "2.20 to 2.42", "C–Cu": "2.31"}, "mean_bader_charge_e": -0.62, "work_function_eV": 4.41, "largest_move_of_a_slab_atom_Å": 0.17, "structure_Å": "C 3.70 3.92 2.12; C 4.37 5.16 2.22; C 3.42 6.19 2.19; C 2.12 5.59 2.05; C 2.31 4.16 2.00"}}, {"copies": 2, "per_nm²": 1.1, "each_further_copy_eV": {"rev-vdW-DF2": 5.23, "r²SCAN+rVV10": 5.83, "optB88-vdW": 5.17, "RPBE": 6.66, "range": "1.49 eV, 26% of their mean size (0.66 eV without RPBE)", "signs": "agree"}, "mean_of_all_copies_eV": {"rev-vdW-DF2": 5.21, "r²SCAN+rVV10": 5.81, "optB88-vdW": 5.15, "RPBE": 6.61}, "in_rev-vdW-DF2": {"copies_by_their_bonds": {"C to 1 Al (×2); C to 1 Cu": 2}, "bonds_to_the_slab_Å": {"C–Al": "2.17 to 2.54", "C–Cu": "2.32 to 2.33"}, "to_the_nearest_other_copy_Å": "3.98", "mean_bader_charge_e": -0.62, "work_function_eV": 4.29, "largest_move_of_a_slab_atom_Å": 0.17, "structure_Å": "C -2.86 8.94 2.05; C -2.80 7.50 2.00; C -1.44 7.12 2.12; C -0.65 8.30 2.24; C -1.50 9.41 2.22; C 7.80 10.40 2.15; C 8.55 11.59 2.27; C 7.67 12.68 2.23; C 6.33 12.17 2.06; C 6.43 10.73 2.01"}}, {"copies": 3, "per_nm²": 1.6, "each_further_copy_eV": {"rev-vdW-DF2": 5.26, "r²SCAN+rVV10": 5.85, "optB88-vdW": 5.19, "RPBE": 6.71, "range": "1.52 eV, 26% of their mean size (0.66 eV without RPBE)", "signs": "agree"}, "mean_of_all_copies_eV": {"rev-vdW-DF2": 5.22, "r²SCAN+rVV10": 5.82, "optB88-vdW": 5.17, "RPBE": 6.64}, "in_rev-vdW-DF2": {"copies_by_their_bonds": {"C to 1 Al (×2); C to 1 Cu": 2, "C to 1 Al; C to 1 Cu": 1}, "bonds_to_the_slab_Å": {"C–Al": "2.15 to 2.54", "C–Cu": "2.33 to 2.34"}, "to_the_nearest_other_copy_Å": "3.95 to 3.97", "mean_bader_charge_e": -0.63, "work_function_eV": 4.2, "largest_move_of_a_slab_atom_Å": 0.17, "structure_Å": "C 3.69 3.89 2.13; C 4.41 5.10 2.24; C 3.50 6.16 2.22; C 2.18 5.63 2.07; C 2.31 4.19 2.02; C 9.52 1.65 2.28; C 8.76 2.83 2.24; C 7.38 2.48 2.04; C 7.32 1.02 2.00; C 8.64 0.54 2.15; C -1.52 7.12 2.17; C -0.74 8.30 2.29; C -1.60 9.41 2.24; C -2.94 8.93 2.06; C -2.88 7.49 2.01"}}, {"copies": 4, "per_nm²": 2.1, "each_further_copy_eV": {"rev-vdW-DF2": 5.29, "r²SCAN+rVV10": 5.9, "optB88-vdW": 5.22, "RPBE": 6.81, "range": "1.59 eV, 27% of their mean size (0.68 eV without RPBE)", "signs": "agree"}, "mean_of_all_copies_eV": {"rev-vdW-DF2": 5.24, "r²SCAN+rVV10": 5.84, "optB88-vdW": 5.18, "RPBE": 6.68}, "in_rev-vdW-DF2": {"copies_by_their_bonds": {"C to 1 Al (×2); C to 1 Cu": 2, "C to 1 Al; C to 1 Cu": 2}, "bonds_to_the_slab_Å": {"C–Al": "2.17 to 2.54", "C–Cu": "2.34"}, "to_the_nearest_other_copy_Å": "3.90", "mean_bader_charge_e": -0.64, "work_function_eV": 4.15, "largest_move_of_a_slab_atom_Å": 0.15, "structure_Å": "C 6.81 7.29 2.06; C 6.89 5.84 2.02; C 8.26 5.50 2.16; C 9.02 6.69 2.27; C 8.15 7.78 2.24; C 11.97 2.60 2.02; C 13.32 2.22 2.16; C 14.12 3.39 2.28; C 13.27 4.51 2.24; C 11.92 4.05 2.06; C -3.36 13.82 2.06; C -3.28 12.38 2.02; C -1.91 12.03 2.16; C -1.15 13.22 2.27; C -2.02 14.31 2.24; C 1.79 9.13 2.02; C 3.15 8.75 2.16; C 3.94 9.92 2.28; C 3.10 11.04 2.24; C 1.75 10.58 2.06"}}, {"copies": 5, "per_nm²": 2.7, "each_further_copy_eV": {"rev-vdW-DF2": 5.99, "r²SCAN+rVV10": 6.56, "optB88-vdW": 5.87, "RPBE": 7.6, "range": "1.73 eV, 27% of their mean size (0.69 eV without RPBE)", "signs": "agree"}, "mean_of_all_copies_eV": {"rev-vdW-DF2": 5.39, "r²SCAN+rVV10": 5.98, "optB88-vdW": 5.32, "RPBE": 6.87}, "in_rev-vdW-DF2": {"copies_by_their_bonds": {"C to 1 Al; C to 1 Cu": 3, "C to 1 Al": 1, "C to 1 Al (×2); C to 1 Cu": 1}, "bonds_to_the_slab_Å": {"C–Al": "2.09 to 2.40", "C–Cu": "2.27 to 2.36"}, "to_the_nearest_other_copy_Å": "3.34 to 3.84", "mean_bader_charge_e": -0.64, "work_function_eV": 4.09, "largest_move_of_a_slab_atom_Å": 0.3, "structure_Å": "C 5.22 1.37 2.94; C 6.31 0.44 2.96; C 7.42 1.03 2.39; C 7.06 2.41 1.99; C 5.65 2.56 2.39; C -2.97 9.42 2.67; C -1.91 9.99 1.89; C -2.18 11.42 1.82; C -3.39 11.66 2.51; C -3.88 10.43 3.00; C 7.07 5.75 1.93; C 8.48 5.56 1.95; C 9.10 6.82 2.04; C 8.10 7.81 2.10; C 6.83 7.16 2.03; C 11.94 2.69 2.01; C 13.24 2.17 2.16; C 14.16 3.25 2.29; C 13.44 4.44 2.25; C 12.05 4.14 2.05; C 3.28 10.91 2.20; C 1.92 10.50 2.01; C 1.91 9.05 1.99; C 3.25 8.62 2.16; C 4.08 9.76 2.27"}}, {"copies": 6, "per_nm²": 3.2, "each_further_copy_eV": {"rev-vdW-DF2": 5.64, "r²SCAN+rVV10": 6.37, "optB88-vdW": 5.48, "RPBE": 7.17, "range": "1.69 eV, 27% of their mean size (0.89 eV without RPBE)", "signs": "agree"}, "mean_of_all_copies_eV": {"rev-vdW-DF2": 5.43, "r²SCAN+rVV10": 6.05, "optB88-vdW": 5.34, "RPBE": 6.92}, "in_rev-vdW-DF2": {"copies_by_their_bonds": {"C to 1 Al (×2)": 3, "C to 1 Al": 2, "C to 1 Al (×2); C to 1 Cu": 1}, "bonds_to_the_slab_Å": {"C–Al": "2.12 to 2.35", "C–Cu": "2.29"}, "to_the_nearest_other_copy_Å": "3.31 to 3.44", "mean_bader_charge_e": -0.67, "work_function_eV": 4.26, "largest_move_of_a_slab_atom_Å": 0.29, "structure_Å": "C 7.62 8.34 2.90; C 6.32 7.90 3.25; C 6.04 6.71 2.58; C 7.18 6.36 1.79; C 8.18 7.41 2.00; C 6.83 0.67 2.29; C 5.84 1.65 2.56; C 6.40 2.91 2.40; C 7.77 2.76 1.96; C 8.03 1.32 1.93; C 6.77 11.86 2.10; C 5.90 12.64 2.92; C 6.56 13.82 3.27; C 7.84 13.82 2.68; C 8.01 12.62 1.97; C -2.00 11.17 1.87; C -3.09 11.74 2.53; C -3.90 10.69 3.05; C -3.32 9.47 2.71; C -2.13 9.72 1.93; C -1.12 4.20 2.08; C -0.88 5.49 2.60; C -2.11 6.03 3.02; C -3.13 5.10 2.77; C -2.55 3.95 2.19; C 2.77 10.91 2.15; C 1.48 10.27 2.04; C 1.71 8.86 1.99; C 3.12 8.65 2.09; C 3.75 9.90 2.17"}}, {"copies": 7, "per_nm²": 3.7, "mean_of_all_copies_eV": {"rev-vdW-DF2": 5.49, "r²SCAN+rVV10": 6.11, "optB88-vdW": 5.39, "RPBE": 7.02}, "in_rev-vdW-DF2": {"copies_by_their_bonds": {"C to 1 Al (×2)": 2, "C to 1 Al": 2, "C to 1 Al; C to 1 Cu": 2, "C to 1 Al (×2); C to 1 Cu": 1}, "bonds_to_the_slab_Å": {"C–Al": "2.08 to 2.54", "C–Cu": "2.23 to 2.34"}, "to_the_nearest_other_copy_Å": "3.22 to 3.42", "mean_bader_charge_e": -0.66, "work_function_eV": 4.28, "largest_move_of_a_slab_atom_Å": 0.89, "structure_Å": "C 7.08 11.87 2.23; C 6.14 12.67 2.94; C 6.73 13.91 3.20; C 8.03 13.92 2.65; C 8.28 12.66 2.05; C 7.44 8.17 2.99; C 6.30 7.53 3.47; C 6.18 6.28 2.83; C 7.26 6.12 1.94; C 8.06 7.35 2.00; C 12.24 4.14 2.02; C 12.33 5.44 2.66; C 11.14 5.68 3.33; C 10.28 4.55 3.16; C 10.93 3.60 2.40; C 2.93 10.96 1.93; C 1.77 10.11 1.87; C 2.20 8.77 1.88; C 3.64 8.78 1.98; C 4.07 10.09 2.03; C 6.73 0.41 2.15; C 5.70 1.33 2.50; C 6.21 2.61 2.43; C 7.57 2.56 1.95; C 7.90 1.14 1.83; C 2.23 3.40 2.63; C 3.08 4.18 1.84; C 2.61 5.57 1.91; C 1.47 5.54 2.80; C 1.23 4.24 3.20; C -2.87 8.83 2.04; C -1.52 9.26 2.37; C -1.61 10.52 2.97; C -2.97 10.89 3.05; C -3.75 9.88 2.51"}}, {"copies": 8, "per_nm²": 4.3, "mean_of_all_copies_eV": {"rev-vdW-DF2": 5.58, "r²SCAN+rVV10": 6.2, "optB88-vdW": 5.48, "RPBE": 7.16}, "in_rev-vdW-DF2": {"copies_by_their_bonds": {"C to 1 Al": 4, "C to 1 Al (×2)": 2, "C to 1 Al (×2); C to 1 Cu": 1, "C to 1 Al; C to 1 Cu": 1}, "bonds_to_the_slab_Å": {"C–Al": "2.07 to 2.48", "C–Cu": "2.21 to 2.23"}, "to_the_nearest_other_copy_Å": "3.16 to 3.30", "mean_bader_charge_e": -0.67, "work_function_eV": 4.24, "largest_move_of_a_slab_atom_Å": 0.42, "structure_Å": "C -2.10 2.35 1.88; C -2.59 3.68 1.99; C -1.46 4.56 2.04; C -0.29 3.76 1.98; C -0.67 2.42 1.89; C -2.36 9.43 4.04; C -3.15 9.57 2.93; C -2.59 8.75 1.84; C -1.42 8.09 2.44; C -1.29 8.51 3.74; C 7.44 10.87 2.19; C 6.78 12.16 1.91; C 5.66 12.20 2.86; C 5.65 11.04 3.59; C 6.76 10.23 3.20; C 8.96 2.40 3.57; C 7.66 2.86 3.99; C 6.76 2.61 3.00; C 7.45 1.98 1.86; C 8.85 1.87 2.31; C 0.76 11.96 3.06; C 0.23 10.90 2.33; C 1.32 10.09 1.85; C 2.55 10.73 2.31; C 2.18 11.86 3.05; C 2.40 7.44 3.36; C 1.77 6.27 2.97; C 2.64 5.56 2.07; C 3.86 6.35 1.97; C 3.68 7.50 2.73; C 8.46 5.26 1.90; C 9.30 6.38 2.11; C 8.51 7.53 2.16; C 7.14 7.15 1.98; C 7.12 5.70 1.83; C 2.07 1.44 3.44; C 1.87 0.11 2.98; C 2.91 -0.21 2.10; C 3.77 0.97 1.97; C 3.22 1.96 2.85"}}, {"copies": 9, "per_nm²": 4.8, "each_further_copy_eV": {"rev-vdW-DF2": 7.36, "r²SCAN+rVV10": 8.26, "optB88-vdW": 7.13, "RPBE": 9.25, "range": "2.12 eV, 26% of their mean size (1.13 eV without RPBE)", "signs": "agree"}, "mean_of_all_copies_eV": {"rev-vdW-DF2": 5.78, "r²SCAN+rVV10": 6.43, "optB88-vdW": 5.66, "RPBE": 7.39}, "in_rev-vdW-DF2": {"copies_by_their_bonds": {"C to 1 Al": 6, "C to 1 Al; C to 1 Al and 1 Cu": 1, "C to 1 Al (×2); C to 1 Cu": 1, "C to 1 Al; C to 1 Cu": 1}, "bonds_to_the_slab_Å": {"C–Al": "2.07 to 2.44", "C–Cu": "2.16 to 2.34"}, "to_the_nearest_other_copy_Å": "2.92 to 3.20", "mean_bader_charge_e": -0.66, "work_function_eV": 4.34, "largest_move_of_a_slab_atom_Å": 0.78, "structure_Å": "C 8.01 6.66 3.80; C 7.15 7.78 4.09; C 6.33 8.01 3.02; C 6.65 7.03 1.96; C 7.71 6.19 2.55; C 3.92 0.64 3.71; C 2.61 1.17 4.01; C 1.76 0.87 2.97; C 2.51 0.15 1.93; C 3.87 0.02 2.49; C -0.65 6.21 2.37; C -0.49 6.19 3.74; C -0.31 4.83 4.15; C -0.38 4.01 3.05; C -0.64 4.83 1.86; C 7.03 0.61 2.41; C 7.92 1.23 3.30; C 7.86 2.62 3.09; C 6.95 2.88 2.03; C 6.41 1.59 1.59; C 10.75 2.61 2.74; C 11.10 2.92 4.04; C 11.02 4.34 4.21; C 10.61 4.91 3.02; C 10.47 3.85 2.03; C -2.99 8.45 1.88; C -1.97 9.23 2.59; C -2.60 10.15 3.39; C -4.02 10.01 3.25; C -4.27 8.98 2.36; C 3.37 8.88 1.74; C 3.89 10.19 1.84; C 2.82 11.08 2.00; C 1.60 10.32 2.00; C 1.95 8.94 1.84; C 6.27 12.68 3.68; C 6.54 11.28 3.55; C 7.26 11.06 2.40; C 7.45 12.35 1.74; C 6.85 13.34 2.62; C 3.74 3.67 2.37; C 4.37 4.76 3.00; C 3.58 5.89 2.83; C 2.45 5.57 2.02; C 2.53 4.11 1.78"}}, {"copies": 10, "per_nm²": 5.3, "each_further_copy_eV": {"rev-vdW-DF2": 7.95, "r²SCAN+rVV10": 9.11, "optB88-vdW": 7.67, "RPBE": 9.85, "range": "2.18 eV, 25% of their mean size (1.44 eV without RPBE)", "signs": "agree"}, "mean_of_all_copies_eV": {"rev-vdW-DF2": 6.0, "r²SCAN+rVV10": 6.69, "optB88-vdW": 5.86, "RPBE": 7.64}, "in_rev-vdW-DF2": {"copies_by_their_bonds": {"C to 1 Al": 9, "C to 1 Al (×3); C to 1 Cu": 1}, "bonds_to_the_slab_Å": {"C–Al": "2.06 to 2.52", "C–Cu": "2.23"}, "to_the_nearest_other_copy_Å": "3.04 to 3.19", "mean_bader_charge_e": -0.67, "work_function_eV": 4.46, "largest_move_of_a_slab_atom_Å": 0.76, "structure_Å": "C 3.79 4.47 2.26; C 4.30 4.78 3.49; C 3.46 5.77 4.10; C 2.43 6.08 3.24; C 2.58 5.28 2.00; C -3.24 8.31 1.89; C -2.42 8.78 3.02; C -3.23 9.47 3.89; C -4.58 9.46 3.39; C -4.61 8.75 2.22; C 7.04 12.84 4.09; C 6.60 11.49 3.81; C 7.13 11.10 2.61; C 7.90 12.21 2.03; C 7.84 13.26 3.06; C 10.90 3.32 3.09; C 10.85 4.22 4.13; C 10.21 5.43 3.69; C 9.86 5.27 2.37; C 10.33 3.96 1.90; C 6.25 1.26 3.85; C 7.38 2.06 4.25; C 7.63 3.00 3.28; C 6.66 2.81 2.19; C 5.79 1.70 2.64; C 0.90 8.86 2.37; C 1.16 9.32 3.64; C 0.53 10.60 3.80; C -0.10 10.94 2.62; C 0.16 9.90 1.65; C 4.24 11.53 1.76; C 4.59 12.89 1.76; C 3.39 13.66 1.72; C 2.28 12.77 1.76; C 2.83 11.43 1.80; C -0.84 5.76 2.52; C -0.62 5.23 3.77; C -0.29 3.84 3.63; C -0.32 3.52 2.29; C -0.72 4.69 1.53; C 2.93 1.23 4.10; C 2.43 1.78 2.96; C 2.39 0.75 1.91; C 2.86 -0.48 2.58; C 3.20 -0.17 3.87; C 5.18 8.54 3.45; C 4.89 7.92 2.27; C 6.01 7.02 1.92; C 6.94 7.14 3.06; C 6.44 8.06 3.94"}}], "denser_layers": "With 11 copies PET-MAD's relaxations left no such layer: two copies came within bonding distance (31 starts); one of the slab's atoms left its site (1 start). DFT didn't try that count. So the last row is where the search ended, and a real layer may saturate before or after it.", "unevenness": "In rev-vdW-DF2 these counts lie above patches of a thinner and a denser layer: 5 (0.18 eV a cell). Either the copies gather into islands, or the denser layer rebuilds the face, or the cell or the search missed a lower arrangement.", "whether_the_methods_agree_on_further_copies": {"margin_eV": 0.05, "on_each_member's_sign": {"agree": 8, "disagree": 0}, "on_each_pair's_order": {"agree": 24, "disagree": 0, "too_close_to_tell": 4}}, "doubts": ["Some of these results are doubtful; see the notes after them."], "notes_on_the_results": {"doubts": ["With 7 in the cell, atoms of the slab move by up to 0.9 Å, which the listed structures don't show. So those energies include a lifting of atoms or a rebuilding of the face, which wasn't searched for itself. They can lie several eV a cell above the lowest, so no further copy's energy is listed between such a row and the next."]}, "run_times": ["a search for a fragment's layers with the learned potential PET-MAD (216 atoms): 7,927 s on 16 vCPUs (Intel Xeon).", "anneals by molecular dynamics, and relaxations with a learned potential, and not DFT, 10 runs (106 to 196 atoms): 104 to 138 s each on one shared H100.", "relaxations with a learned potential, and not DFT, 10 runs (106 to 196 atoms): 2 to 5 s each on one shared H100.", "rev-vdW-DF2 relaxation of a slab in our DFT code, 43 runs (96 to 196 atoms): 48 to 2,543 s each on 16 vCPUs (AMD EPYC, Intel Xeon).", "rev-vdW-DF2 single point on a slab in our DFT code, with a search for lower electronic states, 12 runs (96 to 196 atoms): 40 to 576 s each on 16 vCPUs (AMD EPYC, Intel Xeon).", "r²SCAN+rVV10 single point on a slab in our DFT code, with a search for lower electronic states, 11 runs (96 to 196 atoms): 121 to 597 s each on 16 vCPUs (AMD EPYC, Intel Xeon).", "optB88-vdW single point on a slab in our DFT code, with a search for lower electronic states, 11 runs (96 to 196 atoms): 31 to 270 s each on 16 vCPUs (AMD EPYC, Intel Xeon).", "RPBE single point on a slab in our DFT code, with a search for lower electronic states, 11 runs (96 to 196 atoms): 26 to 102 s each on 16 vCPUs (AMD EPYC, Intel Xeon)."]}